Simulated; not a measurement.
{"formula": "Cu2BeSnS4", "space_group": "I-42m", "property": "lattice thermal conductivity", "of": {"temperature_K": 300}, "method": {"name": "the phonons' Boltzmann equation with three-phonon, four-phonon and isotope scattering, and wave-like tunnelling between branches, on forces from r²SCAN", "program": "The DFT code, phono3py 4.13 and FourPhonon 1.3, with our own scripts for the force constants", "known_error": "In our test of r²SCAN near 300 K on 44 crystals that are bonded in three dimensions, it lay typically 13% above single crystals' measured values and 50% above polycrystals', and one in ten was off by a factor of 2."}, "notes": ["The crystal is taken as perfectly ordered, and any mixing of its elements on one kind of site, as in a solid solution, would usually lower the conductivity, and greatly if their masses differ widely.", "The conductivity is a mean over directions, for the perfect lattice as it is at 0 K, whether or not that survives to this temperature.", "The force constants were fitted to the forces in 140 randomly displaced supercells, with Born charges found by perturbation theory with r²SCAN.", "The strongest bonds set the cubic forces' share, which says little of a loosely held atom.", "The carriers' medians are weighted by the heat that each mode carries, and that of the free path needn't be the product of the other two. These medians follow whichever modes still carry the heat, so more scattering can raise them.", "Branches are counted from the lowest at each wavevector.", "The phonons' mesh has 1,210 wavevectors, and a listed mode's share of the heat is that of all its equivalent wavevectors together. The modes nearest Γ also stand for the longer waves that the mesh misses, so their shares, and those of the lowest frequencies, depend on the mesh.", "Tunnelling between branches is in the conductivity, and is left out of the shares of the heat and of the medians.", "The grains' walls are taken to scatter every phonon. The values by axis within one grain have the bulk crystal's tunnelling.", "Wavevectors q are in the reciprocal axes of the conventional cell.", "The values leave out spin–orbit coupling.", "The remaining notes are on the crystal's structure and ground state.", "r²SCAN puts Cu's and Ag's filled d levels too high, so such a compound's gap is typically 0.6 to 1.1 eV too narrow, and can close."], "values": {"conductivity_W_per_m_K": 7.2, "conductivity_by_axis_W_per_m_K": {"a": 7.3, "b": 7.3, "c": 6.9}, "isotopically_pure_conductivity_W_per_m_K": 7.3, "conductivity_in_100_nm_grains_W_per_m_K": 3.1, "conductivity_by_axis_within_one_100_nm_grain_W_per_m_K": {"a": 3.3, "b": 3.3, "c": 2.7}, "frequency_below_which_heat_is_carried_in_100_nm_grains_cm-1": {"50%": 55, "90%": 93}, "percent_of_heat_by_the_lowest_three_branches_in_100_nm_grains": 84, "lattice_thermal_diffusivity_mm2_per_s": 3.6, "isochoric_heat_capacity_MJ_per_m3_K": 1.98, "heat_carriers": {"median_free_path_nm": 130, "median_speed_km_per_s": 2.7, "median_lifetime_ps": 41, "percent_of_heat_capacity_that_carries_half_the_heat": 0.33}, "frequency_below_which_heat_is_carried_cm-1": {"50%": 40, "90%": 74}, "percent_of_heat_by_frequency_cm-1": {"0 to 20": 25, "20 to 30": 13, "30 to 40": 14, "40 to 50": 16, "50 to 60": 12, "60 to 70": 10, "70 to 80": 4, "80 to 90": 3, "over 90": 5}, "percent_of_heat_by_branch": {"1": 39, "2": 28, "3": 26, "4": 1, "5": 1, "6": 1, "7 to 24": 3}, "modes_that_carry_the_most_heat": [{"branch": 1, "at": "q = (1/11, 0, 0)", "equivalent_wavevectors": 4, "frequency_cm-1": 19, "speed_km_per_s": 3.2, "lifetime_ps": 270, "percent_of_heat": 6.3}, {"branch": 1, "at": "q = (1/11, 0, 1/5)", "equivalent_wavevectors": 8, "frequency_cm-1": 20, "speed_km_per_s": 2.3, "lifetime_ps": 250, "percent_of_heat": 5.6}, {"branch": 3, "at": "q = (1/11, 0, 0)", "equivalent_wavevectors": 4, "frequency_cm-1": 30, "speed_km_per_s": 5.0, "lifetime_ps": 89, "percent_of_heat": 5.2}, {"branch": 3, "at": "q = (1/11, 0, 1/5)", "equivalent_wavevectors": 8, "frequency_cm-1": 46, "speed_km_per_s": 5.0, "lifetime_ps": 42, "percent_of_heat": 4.4}, {"branch": 2, "at": "q = (1/11, 0, 0)", "equivalent_wavevectors": 4, "frequency_cm-1": 20, "speed_km_per_s": 3.2, "lifetime_ps": 150, "percent_of_heat": 3.8}, {"branch": 1, "at": "q = (1/11, 1/11, 0)", "equivalent_wavevectors": 4, "frequency_cm-1": 18, "speed_km_per_s": 2.1, "lifetime_ps": 320, "percent_of_heat": 3.1}, {"branch": 3, "at": "q = (1/11, 1/11, 0)", "equivalent_wavevectors": 4, "frequency_cm-1": 45, "speed_km_per_s": 5.1, "lifetime_ps": 56, "percent_of_heat": 3.0}, {"branch": 3, "at": "q = (0, 0, 1/5)", "equivalent_wavevectors": 2, "frequency_cm-1": 32, "speed_km_per_s": 5.0, "lifetime_ps": 90, "percent_of_heat": 3.0}], "heat_capacity_weighted_anharmonic_linewidth_percent_of_frequency": 2.2, "cubic_forces_at_classical_thermal_displacements_percent_of_harmonic": 20, "four_phonon_percent_of_heat_carrying_phonons_scattering": 12, "tunnelling_percent_of_conductivity": 2}, "structure": {"cell": {"a": 5.23, "c": 10.712}, "sites": [["Cu", "4d", 0, 0.5, 0.25], ["Be", "2a", 0, 0, 0], ["Sn", "2b", 0, 0, 0.5], ["S", "8i", 0.2243, 0.2243, 0.1255]], "relaxed_in": "r²SCAN", "starting_structure": "a calculated one, made by putting other elements into a structure from the Materials Project or the Crystallography Open Database and relaxing it with the learned potential PET-OMat"}, "ground_state": {"method": "r²SCAN", "program": "dft", "energy_above_hull_meV_per_atom": 26, "magnetic_order": "none"}, "notes_on_the_results": {"notes": ["The conductivity would be 14% higher without four-phonon scattering, and unchanged in the relaxation-time approximation.", "Our own correction for the longest sound waves, which phono3py's mesh samples poorly, gives 18% of the conductivity.", "Tunnelling isn't calculated again for the mean values without four-phonon scattering, with one isotope of each element and in grains, but is held at 0.13 W/(m K).", "By the fitted force constants, the lowest optical mode at Γ is 84 cm⁻¹, moving the atoms mostly perpendicular to c, with 44% of its kinetic energy on Cu, 40% on Sn and 15% on S; and the lowest mode of the waves that double the cell, at q = (1/2, 1/2, 0), is 62 cm⁻¹, moving the atoms mostly perpendicular to c, with 79% of its kinetic energy on Cu and 21% on S.", "A separate calculation of its harmonic spectrum, by frozen waves, found no imaginary mode at its own wavevectors."]}, "run_times": {"this_property": ["Drawing of randomly displaced supercells: 1 s on 4 vCPUs (AMD EPYC).", "r²SCAN single point, 144 runs: from 9 s (24 atoms, 45 k-points) to 53 s (40 atoms, 72 k-points) on 16 vCPUs (AMD EPYC), summing to 45 min.", "r²SCAN DFPT permittivity and Born charges with their ground state (8 atoms, 245 k-points, further k-points of its own for the field's response): 51 s on 16 vCPUs (AMD EPYC).", "phono3py and FourPhonon, phonon Boltzmann transport with three-phonon scattering and randomly sampled four-phonon processes, after a fit of force constants to given forces (8 atoms, 1,210 three-phonon q-points): 2.1 min on 16 vCPUs (AMD EPYC).", "Together these used 13 vCPU-hours."]}}